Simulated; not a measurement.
{"formula": "Pd7SnSb2Te2", "space_group": "I4/mmm", "property": "electric field gradients and quadrupole couplings", "method": {"name": "r²SCAN", "program": "our DFT code", "known_error": "In our tests on 74 crystals, 83 quadrupole couplings of various elements lay typically 10% from the measured ones, and within 25% four times in five, though small ones can be far off."}, "notes": ["The gradients are for atoms at rest. Vzz is the tensor's principal value of largest size. A coupling is the size of eQVzz/h, for the isotope's tabulated quadrupole moment Q (Stone, IAEA, INDC(NDS)-0833, 2021). A site's number counts its element's sites in the structure's order.", "Spin–orbit coupling is left out, which can move the gradients at and beside Sn, Sb and Te. In our tests it moved some heavy elements' by next to nothing, and Bi's in Bi₂Se₃ by over half."], "caution": "Some of these results are doubtful; see the notes after them.", "structure": {"cell": {"a": 3.984, "c": 31.144}, "sites": [["Pd", "2a", 0, 0, 0], ["Pd", "4e", 0, 0, 0.2034], ["Pd", "8g", 0, 0.5, 0.0652], ["Sn", "2b", 0, 0, 0.5], ["Sb", "4e", 0, 0, 0.1199], ["Te", "4e", 0, 0, 0.2899]], "relaxed_in": "r²SCAN", "starting_structure": "a calculated one from the Alexandria database"}, "values": {"sites": {"Pd1": {"Vzz_1e21_V_per_m2": -6.82, "asymmetry": 0.0, "isotope": "105Pd", "quadrupole_coupling_size_MHz": 109, "highest_NQR_line_MHz": 32.6}, "Pd2": {"Vzz_1e21_V_per_m2": -1.39, "asymmetry": 0.0, "isotope": "105Pd", "quadrupole_coupling_size_MHz": 22.2, "highest_NQR_line_MHz": 6.67}, "Pd3": {"Vzz_1e21_V_per_m2": 3.93, "asymmetry": 0.84, "isotope": "105Pd", "quadrupole_coupling_size_MHz": 62.8, "highest_NQR_line_MHz": 17.0}, "Sn": {"Vzz_1e21_V_per_m2": 1.66, "asymmetry": 0.0}, "Sb": {"Vzz_1e21_V_per_m2": -18.9, "asymmetry": 0.0, "Vzz_axis": "along c (towards a neighbouring Pd)", "isotope": "121Sb", "quadrupole_coupling_size_MHz": 248, "highest_NQR_line_MHz": 74.5}, "Te": {"Vzz_1e21_V_per_m2": -14.0, "asymmetry": 0.0}}}, "ground_state": {"method": "r²SCAN", "program": "our DFT code", "energy_above_hull_meV_per_atom": 36, "magnetic_order": "none"}, "notes_on_the_results": {"notes": ["By Löwdin's projections, Sb's p orbital along the axis of Vzz holds 1.19 electrons, and the two across it 1.03 each on average. These counts move charge from anions to cations, so they compare only between sites with like neighbours, and to about 0.03 electron. In our tests an imbalance of under 0.2 electron followed the gradient poorly.", "The gradient at Pd1, Pd2 and Pd3 is what is left of large parts that cancel. In our repeats of gradients over 0.3 × 10²¹ V/m² that passed our other checks, our DFT code's and VASP's sizes differed by over a quarter at 3 of 36 sites of Pd and 12 of 55 of Pt.", "At Pd1, Pd2, Pd3, Sn and Te, a coarser mesh of k-points may change the gradient by up to a quarter, or by 0.04 × 10²¹ V/m² where it is small.", "Where the asymmetry is near 1, Vzz's sign and axis say little."]}, "run_times": {"this_property": ["Our DFT code, r²SCAN single point with electric field gradients (12 atoms, 784 k-points): 21 s on 16 vCPUs (Intel Xeon).", "Our DFT code, r²SCAN single point with electric field gradients (12 atoms, 400 k-points): 36 s on 4 vCPUs (Intel Xeon).", "Our DFT code, r²SCAN single point (12 atoms, 400 k-points): 59 s on 4 vCPUs (Intel Xeon).", "Together these used 12 vCPU-minutes."]}}